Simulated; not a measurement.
{"formula": "BaSn4", "space_group": "I4/mmm", "property": "Mössbauer parameters", "of": {"nucleus": "119Sn"}, "method": {"name": "r²SCAN", "program": "dft", "known_error": "In our tests its isomer shifts missed 27 measured ones by 0.12 mm/s on average, and its splittings were typically a quarter off, and too large for tin(II)."}, "notes": ["The parameters are for atoms at rest. Velocities are for the γ ray of 23.87 keV. The splitting has the sign of eQVzz, for the excited level's tabulated quadrupole moment Q of −132 mb (Stone, IAEA, INDC(NDS)-0833, 2021). A site's number counts its element's sites in the structure's order.", "The isomer shift is against CaSnO₃ or SnO₂, from the density at the nucleus by a straight line that is fitted to the measured shifts of 27 sites. How well it ranks similar crystals hasn't been tested.", "Spin–orbit coupling is left out, which can move the gradients at and beside Sn. In our tests it moved some heavy elements' by next to nothing, and Bi's in Bi₂Se₃ by over half.", "The remaining notes are on the crystal's structure and ground state.", "r²SCAN puts grey tin, the reference for Sn, about 0.1 eV per atom too far below white tin, the metal (against the real difference in Mehl et al., arXiv:2010.07168). So a metal's formation energy can be about 0.1 eV too high for each Sn atom, as our fit to measured intermetallics also finds, with a wide scatter. That changes its energy above the hull only where elemental Sn is a competing phase."], "structure": {"cell": {"a": 5.615, "c": 10.337}, "sites": [["Ba", "2a", 0, 0, 0], ["Sn", "4d", 0, 0.5, 0.25], ["Sn", "4e", 0, 0, 0.3581]], "relaxed_in": "r²SCAN", "starting_structure": "a calculated one from the Alexandria database"}, "values": {"sites": {"Sn1": {"isomer_shift_mm_per_s": 2.45, "quadrupole_splitting_mm_per_s": 1.43, "Vzz_1e21_V_per_m2": -17.2, "asymmetry": 0, "Vzz_axis": "along c"}, "Sn2": {"isomer_shift_mm_per_s": 2.21, "quadrupole_splitting_mm_per_s": 0.36, "Vzz_1e21_V_per_m2": -4.34, "asymmetry": 0, "Vzz_axis": "along c (towards a neighbouring Sn)"}}, "mean_isomer_shift_mm_per_s": 2.33}, "ground_state": {"method": "r²SCAN", "program": "dft", "energy_above_hull_meV_per_atom": 91, "magnetic_order": "none"}, "notes_on_the_results": {"notes": ["By Löwdin's projections, Sn1's valence shell holds 1.52 s and 2.63 p electrons, of which the p orbital along the axis of Vzz holds 1.07 electrons, and the two across it 0.78 each on average; Sn2's valence shell holds 1.43 s and 2.60 p electrons, of which the p orbital along the axis of Vzz holds 0.90 electrons, and the two across it 0.85 each on average. These counts move charge from anions to cations, so they compare only between sites with like neighbours, and to about 0.03 electron. In our tests such counts followed large changes of a gradient, but not always those of about 10%. In a few test crystals an s electron was worth about +3.6 mm/s of shift, and a p electron −0.4."]}, "run_times": {"this_property": ["r²SCAN single point with electric field gradients (5 atoms, 15×15×15 k-mesh): 8 s on 16 vCPUs (AMD EPYC).", "r²SCAN single point with electric field gradients (5 atoms, 1,152 k-points): 18 s on 4 vCPUs (Intel Xeon).", "r²SCAN single point (5 atoms, 600 k-points): 19 s on 4 vCPUs (Intel Xeon).", "Together these used 4.6 vCPU-minutes."]}}